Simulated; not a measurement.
{"formula": "Li2CN2", "space_group": "I4/mmm", "property": "point defect", "of": {"defect": "S on N's site"}, "method": {"name": "r²SCAN supercell at one k-point, searched from several starting structures in PBEsol, relaxed in VASP, given its energies by single points in our DFT code, corrected for its size, and set against HSE06's band edges", "program": "VASP 6.6.1 for the supercells' structures, with our DFT code for their energies, our DFT code for the band edges and the permittivity, and pydefect 0.10.1 for the correction", "known_error": "Twenty donors' levels were 0.15 eV from measured ones on average, but the seven deeper than 0.1 eV were 0.4 off and the worst 1.4; formation energies were 0.5 eV off for Schottky and Frenkel pairs, nearly all in halides, and a like calculation of neutral oxygen vacancies was 0.8 eV off. All those tests but the oxygen vacancies' had VASP's energies for the supercells, and not our DFT code's. The cells weren't relaxed again in our DFT code, which would usually change the energies only slightly. A capture's relaxation and emission peak are more sensitive to that."}, "notes": ["Charges from +1 to −1 were calculated, in a supercell of 80 atoms whose images lie 10.3 Å apart. There, at one mean-value k-point, away from Γ, VASP relaxed eleven defect structures with PBEsol, and then, with r²SCAN, the best at each charge that the defect held. A relaxation stops, often at its first step in the second functional, once it is predicted to gain under 4 meV more in the first or 8 meV in the second, and that gain is counted. One that runs out of steps may have up to 50 meV left. The size correction (after Kumagai and Oba) uses a static permittivity of 4.0 to 7.0 by axis.", "The remaining notes are on the crystal's structure and ground state.", "The gap in r²SCAN is typically 20 to 30% too narrow, by our tests."], "caution": "Some of these results are doubtful; see the notes after them.", "values": {"host_band_gap_eV": 4.89, "stable_charges": [1, 0, -1], "transition_levels": [{"charges": "+1/0", "above_valence_band_eV": 2.78, "below_conduction_band_eV": 2.12}, {"charges": "0/-1", "above_valence_band_eV": 3.06, "below_conduction_band_eV": 1.83}], "formation_energy_with_fermi_level_at_valence_band_top_eV": {"+1": 1.44, "0": 4.21, "-1": 7.28}, "formation_energy_with_fermi_level_in_mid_gap_eV": 3.88, "growth_for_these_energies": {"favours_the_defect": "most", "chemical_potentials_from_elements_at_0_K_eV": {"S": -2.77, "N": -1.03}, "in_equilibrium_with": ["elemental C", "N₂ gas at 1000 K and 1 bar", "solid Li₂S from the Materials Project"]}, "unpaired_electrons": {"+1": 0, "0": 1, "-1": 0}, "capture_of_a_carrier": {"charge_before": 0, "captures": "hole", "zero_phonon_line_eV": 2.78, "relaxation_energy_eV": 2.03, "mean_phonon_energy_meV": 73, "huang_rhys_factor": 27.8, "classical_barrier_to_nonradiative_capture_eV": 0.07, "emission_peak_if_radiative_eV": null, "emission_width_at_300_K_eV": null}}, "structure": {"cell": {"a": 3.656, "c": 8.705}, "sites": [["Li", "4d", 0, 0.5, 0.25], ["C", "2a", 0, 0, 0], ["N", "4e", 0, 0, 0.141]], "relaxed_in": "r²SCAN", "starting_structure": "a measured one from the Crystallography Open Database"}, "ground_state": {"method": "r²SCAN", "program": "our DFT code", "energy_above_hull_meV_per_atom": 0, "magnetic_order": "none"}, "notes_on_the_results": {"notes": ["Aligned by the mean electrostatic potential, HSE06's valence-band top lies 0.53 eV below r²SCAN's, and its conduction-band bottom 0.29 eV above r²SCAN's, whose gap is 4.07 eV with the supercell's settings. Unless it is said below, a deep level stays put while those edges move, so its depth changes by that edge's shift.", "The formation energies and levels are from single points in our DFT code with r²SCAN, at the same k-point, on the structures that VASP relaxed: the perfect cell's and the defect's at charges of +1, 0 and −1. The elements' energies are our DFT code's too, as the chemical potentials are. The structures, the spins, the orbitals that decide which states count and the relaxation that follows a capture are VASP's. So are r²SCAN's own gap and band edges above, and the energy by which the perfect crystal traps a carrier, which therefore compares only roughly with the energies here.", "At a charge of +1, it has 1 C at 1.60 Å and 4 Li at 2.43 Å, where N had 1 C at 1.23 Å and 4 Li at 2.06 Å. At a charge of 0, with one unpaired electron and 90% of the atoms' spin on one C, one N and one S, it has 1 C at 1.76 Å and 4 Li at 2.33 Å, where N had 1 C at 1.23 Å and 4 Li at 2.06 Å, and one C atom has moved 0.8 Å away from the defect's site. At a charge of −1, it has 5 Li at 2.19 to 2.59 Å and 1 C at 2.61 Å, where N had 1 C at 1.23 Å and 4 Li at 2.06 Å, and lies 0.8 Å off the site, and one C atom has moved 1.4 Å away from the defect's site.", "At a charge of 0 the defect can capture a hole from the valence-band top, which frees 2.78 eV. The atoms then move, by 2.3 amu^½ Å in mass-weighted distance, and give 2.03 eV to phonons, so the emission peaks at 0.74 eV. Of that relaxation, 0.31 eV is the correction for the cell's size, mostly for the ions' polarisation beyond it. The motion and its forces are only those within the cell. By the forces that set off that motion, the phonons' mean energy is 73 meV, and so the Huang–Rhys factor is 28. That makes the band 0.91 eV wide at half its height in the cold, and 0.96 eV at 300 K. The two states' parabolas cross 0.07 eV up, which is the classical barrier to capture without light. Any error in HSE06's gap passes into these energies. Stiff modes rule the phonons' mean energy, so the Huang–Rhys factor is a lower bound. By these energies so much of what the capture frees goes to phonons that it would hardly give light, so its peak and width are only for information. The hole is taken from its band's edge, though by this method it first traps itself in this crystal, by 0.26 eV, which would lower the zero-phonon line by as much. In our tests in GaN, this method's emission peaks were 0.15 to 0.9 eV too low.", "N₂ is taken as no richer than at 1000 K and 1 bar, and all else is at 0 K. The supercell's shape and volume were held, and the strain around this S reaches its images, so the formation energies may be too high or too low.", "Only the nearest neighbours are listed, so longer bonds may be left out. HSE06 often makes so wide a gap too narrow, by a few tenths of an eV or, in the widest, by over 2 eV, so levels may lie further from one edge or both than is given, and one just inside the true gap may be missed. The edges' error also passes into the formation energies of charged states, and of those with a shallow or localised carrier.", "The remaining notes are on the crystal's structure and ground state.", "Learned potentials relaxed some other structures of this formula and put them higher, and DFT didn't calculate them, so one may still be lower."]}, "run_times": {"this_property": ["Our DFT code, r²SCAN single point (5 atoms, 147 k-points): 4 s on 4 vCPUs (AMD EPYC).", "Our DFT code, HSE06 single point with band energies (5 atoms, 75 k-points, bands at 1 k-point): 4 s on 16 vCPUs (AMD EPYC).", "Our DFT code, r²SCAN single point with band energies (5 atoms, 432 k-points, bands at 4 k-points): 5 s on 4 vCPUs (AMD EPYC).", "Our DFT code, r²SCAN DFPT Γ-point phonons, permittivity and Born charges with their ground state (5 atoms, 147 k-points, further k-points of its own for the field's response): 12 s on 4 vCPUs (AMD EPYC).", "pydefect, finite-size charge corrections, 13 runs: 2 to 4 s each on 4 vCPUs (AMD EPYC), summing to 36 s.", "Our DFT code, r²SCAN single point, 4 runs (80 atoms, 1 k-point): from 34 s to 69 s (spin-polarised) on 4 vCPUs (Intel Xeon), summing to 3.0 min.", "Its runs, timed or not, include those on the perfect crystal, and any on an element, but not those behind its hull of competing phases."]}}